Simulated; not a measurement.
{"formula": "TlLuGeS3", "space_group": "P2_1/m", "property": "effective masses", "method": {"name": "r²SCAN+rVV10 without spin–orbit coupling or phonons, as the bare bands' conductivity masses, averaged over each edge's carriers at 300 K", "program": "The DFT code and BoltzTraP2 26.3.1", "known_error": "In our tests against HSE06 with spin–orbit coupling, r²SCAN's mean masses were 8% off for the electrons of 12 semiconductors and 13% off for the holes of nine, which were mostly too light."}, "notes": ["A carrier's mass is the harmonic mean over directions.", "The distance to the next band is the least at one k-point, among the states within 0.1 eV of the edge.", "Spin–orbit coupling on its heavy atoms can change the masses markedly.", "Coordinates of k are in the reciprocal axes of the conventional cell.", "The remaining notes are on the crystal's structure and ground state.", "The gap in r²SCAN+rVV10 is typically 20 to 30% too narrow, by our tests."], "values": {"electron_mass_mₑ": 0.5, "electron_masses_by_direction_mₑ": {"along b": 0.19, "at 5° from the normal to the ab plane": 2.0, "at 5° from a": 6.9}, "electron_density_of_states_mass_mₑ": 1.5, "effective_density_of_conduction_states_at_300_K_per_cm3": 4.6e+19, "conduction_bottom_at": "near k = (0.29, 0, 0.11)", "distance_to_the_next_conduction_band_eV": 0.6, "hole_mass_mₑ": 0.51, "hole_masses_by_direction_mₑ": {"along b": 0.32, "at 6° from a": 0.54, "at 6° from the normal to the ab plane": 1.1}, "hole_density_of_states_mass_mₑ": 0.86, "effective_density_of_valence_states_at_300_K_per_cm3": 2e+19, "valence_top_at": "near k = (0.5, 0.11, −0.5)", "distance_to_the_next_valence_band_eV": 0.64}, "structure": {"cell": {"a": 8.069, "b": 3.79, "c": 10.435, "beta": 107.49}, "sites": [["Tl", "2e", 0.2402, 0.25, 0.2758], ["Lu", "2e", 0.6392, 0.25, 0.1538], ["Ge", "2e", 0.1393, 0.25, 0.5594], ["S", "2e", 0.1161, 0.25, 0.7772], ["S", "2e", 0.6053, 0.25, 0.8945], ["S", "2e", 0.6571, 0.25, 0.4153]], "relaxed_in": "r²SCAN+rVV10", "starting_structure": "a calculated one from the Open Quantum Materials Database"}, "ground_state": {"method": "r²SCAN+rVV10", "program": "dft", "energy_above_hull_meV_per_atom": 33, "magnetic_order": "none"}, "run_times": {"this_property": ["r²SCAN+rVV10 single point with band energies, 6 runs (12 atoms, 36 k-points): from 7 s (bands at 50 k-points) to 19 s (bands at 256 k-points) on 16 vCPUs (Intel Xeon), summing to 80 s.", "r²SCAN+rVV10 single point with band energies (12 atoms, 36 k-points, bands at 1 k-point): 8 s on 4 vCPUs (Intel Xeon).", "BoltzTraP2, band interpolation and Boltzmann transport (12 atoms, 3 bands, 791 irreducible k-points): 22 s on 4 vCPUs (AMD EPYC).", "Together these used 23 vCPU-minutes."]}}